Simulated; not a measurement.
{"property": "capture of carriers at a defect's level", "host": "zinc-blende BAs", "formula": "BAs", "space_group": "F-43m", "defect": "Ge on a site of B", "symbol": "Ge_B", "level": "(+1/0)", "series": ["Capture at the levels of Ge_B in zinc-blende BAs", "Capture at the (+1/0) level of Ge_B in zinc-blende BAs, alone and with a neighbouring defect", "Capture at the (+1/0) level of defects on a site of B in zinc-blende BAs", "Capture at the (+1/0) level of Ge on a cation's site, in several hosts"], "method": "Every value is calculated by DFT, and not measured, in our plane-wave PAW DFT code. Each is under its method's name: the screened hybrid HSE06; DD-r²SCAN, which is r²SCAN with a share of 1/ε∞ = 0.107 of unscreened exact exchange; the middle-range hybrid HISS; or plain r²SCAN, whose gap is too narrow. The cell has 216 sites, on r²SCAN's lattice, with a shifted 2×2×2 k-mesh and smooth cutoffs centred on 300 eV (HSE06 and HISS) and 360 eV (DD-r²SCAN and r²SCAN). The defect's runs and the band edges take large frozen cores for As. Each charge's start came from a search of many sites, shapes and spins in r²SCAN and HSE06. HSE06 relaxed those starts. To find two states that a downhill path joins, one charge's structure is then given the other charge and relaxed. Each method relaxed both states at those spins, and followed each along the line through the minima, with closed shells kept unpolarised. Lower electronic states were searched for at both minima's structures, and not at the other points. The points take a looser SCF tolerance than the default, which moved a test's energy by under 0.2 meV. Where the carrier leaves its orbital on the defect, the difference of the two curves is extended as a straight line. Levels have Kumagai and Oba's correction (Phys. Rev. B 89, 195205), and count from that method's own band edges. The ions beyond the cell are added, as a second vibration that a point charge displaces, to the relaxation energies, Huang–Rhys factors, light, barriers and cross-sections. Cross-sections follow Alkauskas, Yan and Van de Walle (Phys. Rev. B 90, 075202), on each method's anharmonic curves. All take HSE06's electron–phonon coupling with the bands within 26 meV of the edge, uncorrected for the cell's charge, and a point charge's Sommerfeld factor at HSE06's harmonic mean mass. That analysis is by our own code. There is no spin–orbit coupling, dispersion term, vibrational entropy or narrowing of the gap by vibrations.", "lab_check": {"result": "This kind missed most of the marks that were set before it was compared with measurements. Only its levels passed. The figures are HSE06's, mostly for Si, Ge and GaN, and no gate oxide or silicon nitride was checked.", "levels": "Passed in HSE06 and DD-r²SCAN, and missed in the other two. 55 of 57 were found, and missed by 0.13 eV on average (10% of the gap), and by up to 0.67. DD-r²SCAN's missed by 0.13, HISS's by 0.18 and r²SCAN's by 0.28. Differences within a host missed by 0.14 eV, which is 90% of their mean size, though those over 0.2 eV had the right sign in 93% of pairs. The only three in oxides (Ga₂O₃ and ZnO) were all about 0.4 eV too shallow (34 to 71% of their depth). HSE06's gaps of GaN and AlN are 8% too narrow, and the other hybrids' 5 to 16% too wide. Oxides' gaps may be further off.", "relaxation_energies": "Missed. 20 were too large by 0.17 eV on average (53% of the measured mean), as an offset and not a factor, and the other hybrids' were larger still. In GaN about 0.07 eV of that comes from how the measured ones are defined. Changes within a host were good to 28%, and those over 0.1 eV had the right sign in 96% of pairs. Ten phonon energies were 37% too low, largely as they leave out the ions beyond the cell.", "light": "Missed. All 16 energies were too low, by 0.45 eV on average (17%; DD-r²SCAN's missed by 12% and HISS's by 11%) and by up to 1.3 in ZnO, though changes over 0.2 eV within a host all had the right sign. Ten widths in GaN were within 11% on average, but their order was unreliable.", "cross_sections": "Missed badly. 30 of 44 got a value. The 16 that release under three times their relaxation energy were off by a median factor of 10, and by up to 10⁵. The other 14 were off by a median factor of about 6,000, and by up to 10¹⁰ or more, nearly all too low, as were all 7 at attractive centres.", "barriers": "Missed. The cross-sections' own had a value for only 11, which missed by 0.02 eV on average, or as much as their size. Of the 16 classical barriers on the curves, 8 were under 0.1 eV, and the rest were 0.12 to 2.3 eV. So a high barrier or a small cross-section here doesn't show that the real capture is slow."}, "known_error": "A random sample, of 69 levels of 25 defects, was repeated in HSE06 in a cell about twice as large, at one k-point. In gaps over 2 eV the levels moved by 0.3% of the gap on average, the relaxation energies by 1.5% of their mean and the barriers by 5% of theirs. In narrower gaps those were 1.3%, 7% and 27%, the last mostly in a few cases. Cross-sections typically moved under twofold, but at worst by over 10⁵ (in Ge). By the later, fuller set of those repeats, about one in nine distances between the minima, and one in seven Huang–Rhys factors, moved by 10% or more. Searching 26 crossings in all coordinates changed their barriers by about 20% of their mean, and lowered 5 by over 0.1 eV. In a small cell, VASP's HSE06 repeated 172 sums of the two relaxation energies to 0.3% of their mean in the wider gaps, and to 0.5% in the narrower. In one more it ended in another electronic state, and was 55% higher. A barrier that rests on an extended curve is rough. Searching 47 defects again, with three times the random moves, found a state that was over 0.1 eV lower at 5 of their 154 stable charges (3%), all in oxides.", "definitions": "Q is the mass-weighted distance along the straight line from the higher charge's minimum (x = 0) to the lower's (x = 1). A charge's relaxation energy is its energy at the other's structure above its own minimum. Its phonon energy is from the cell's curvature along Q about that minimum, and its Huang–Rhys factor counts the phonons in its relaxation. A barrier on the curves is the least classical energy at which the two states meet, with the carrier at its band's edge. Tunnelling or a crossing off the line can make a real activation energy far lower, and a repulsive centre's field adds to it. Marcus's is (released − λ)²/4λ, for the mean relaxation energy λ, where the two are within twofold. A capture is inverted if it releases more than the final charge's relaxation energy. Light's energies are vertical ones, between the level and that band's edge. They're given where they lie in the gap and both charges keep the carrier on the defect, and don't show that it glows. A width is at half height, for a Gaussian. It takes one vibration along the line for all those in the cell, and so is narrower than they would give wherever soft and stiff ones both take part. A cross-section is for direct capture by many phonons alone, into one final structure, and is the coefficient over √(3kT/m), with the density-of-states mass. It leaves out capture through excited or hydrogen-like states, other vibrations, Auger capture and light, so a real one can be far larger. The carrier is taken to be in its band, though many oxides trap holes by themselves. A host's atom between the sites, with an empty site beside it, has sometimes just swung aside by about 1 Å, with its bonds whole. A small v is a vacancy.", "notes_with_values_in_HSE06_unless_they_name_another_method": ["Some of these results are doubtful; see the notes after them."], "band_gap_eV": {"HSE06": 1.83, "DD-r²SCAN": 1.88, "HISS": 2.15, "r²SCAN": 1.38}, "level_above_valence_band_eV": {"HSE06": 1.8, "DD-r²SCAN": 1.8, "HISS": 2.15, "r²SCAN": 1.39}, "distance_between_the_minima_u½Å": {"HSE06": 0.37, "DD-r²SCAN": 0.39, "HISS": 0.35, "r²SCAN": 0.34}, "longest_move_of_an_atom_Å": {"HSE06": 0.02, "DD-r²SCAN": 0.02, "HISS": 0.02, "r²SCAN": 0.02}, "states": [{"charge": 1, "net_spin_μB": 0, "structure_in_HSE06": "One Ge lies on a 4-fold site of B, with 4 As at 2.32 Å.", "relaxation_energy_eV": {"HSE06": 0.02, "DD-r²SCAN": 0.02, "HISS": 0.02, "r²SCAN": 0.02}, "phonon_energy_meV": {"HSE06": 36, "DD-r²SCAN": 36, "HISS": 37, "r²SCAN": 36}, "Huang_Rhys_factor": {"HSE06": 0.59, "DD-r²SCAN": 0.64, "HISS": 0.56, "r²SCAN": 0.5}}, {"charge": 0, "net_spin_μB": 1, "structure_in_HSE06": "One Ge lies on a 4-fold site of B, with 4 As at 2.34 Å.", "relaxation_energy_eV": {"HSE06": 0.02, "DD-r²SCAN": 0.02, "HISS": 0.02, "r²SCAN": 0.02}, "phonon_energy_meV": {"HSE06": 33, "DD-r²SCAN": 33, "HISS": 34, "r²SCAN": 33}, "Huang_Rhys_factor": {"HSE06": 0.57, "DD-r²SCAN": 0.61, "HISS": 0.53, "r²SCAN": 0.48}}], "electron_capture": {"reaction": "Ge_B(+1) + e⁻ → Ge_B(0)", "centre": "attractive", "energy_released_eV": {"HSE06": 0.02, "DD-r²SCAN": 0.08, "HISS": 0.0, "r²SCAN": -0.01}, "barrier_on_the_curves_eV": {"HSE06": 0.0, "DD-r²SCAN": 0.06, "HISS": 0.0, "r²SCAN": 0.02}, "Marcus's_barrier_eV": {"HSE06": 0.0, "DD-r²SCAN": 0.04, "HISS": 0.0, "r²SCAN": 0.02}, "emitted_light_eV": {"DD-r²SCAN": 0.06}, "absorbed_light_that_frees_the_carrier_eV": {"DD-r²SCAN": 0.11}, "doubts_on_the_cross_section": "An attractive centre often captures much faster through its hydrogen-like states.", "direct_multiphonon_cross_section_at_300_K_cm²": {"HSE06": 9.9e-15, "DD-r²SCAN": 2.2e-14, "HISS": 1.3e-14, "r²SCAN": 1.6e-14}, "its_range_among_the_hybrids_in_decades": 0.3, "in_HSE06": {"coupling_eV_per_u½Å": 0.051, "coupling_taken_at": "Ge_B(+1)", "Sommerfeld_factor_at_300_K": 9.2, "coefficient_at_300_K_cm³_per_s": 2e-07, "cross_section_cm²": {"150 K": 2.2e-14, "450 K": 6e-15}, "its_activation_energy_near_300_K_eV": -0.03}}, "hole_capture": {"reaction": "Ge_B(0) + h⁺ → Ge_B(+1)", "centre": "neutral", "energy_released_eV": {"HSE06": 1.8, "DD-r²SCAN": 1.8, "HISS": 2.15, "r²SCAN": 1.39}, "barrier_on_the_curves_eV": {"HSE06": "over 2.5", "DD-r²SCAN": "over 2.5", "HISS": "over 2.5", "r²SCAN": "over 2.5"}, "Marcus's_barrier_eV": {"HSE06": "over 2.5", "DD-r²SCAN": "over 2.5", "HISS": "over 2.5", "r²SCAN": "over 2.5"}, "emitted_light_eV": {"HSE06": 1.78, "DD-r²SCAN": 1.77, "HISS": 2.13, "r²SCAN": 1.37}, "its_width_at_0_K_eV": {"HSE06": 0.07, "DD-r²SCAN": 0.07, "HISS": 0.07, "r²SCAN": 0.06}, "absorbed_light_that_frees_the_carrier_eV": {"HSE06": 1.82, "DD-r²SCAN": 1.82}, "doubts_on_the_cross_section": "In HSE06 the capture releases over three times its relaxation energy, where one vibration gives far too little, and other routes usually take over. The coupling along the line is very weak, as it is where symmetry forbids it, so other vibrations, or a band just past the edge, may carry the capture.", "direct_multiphonon_cross_section_at_300_K_cm²": {"HSE06": "under 1e-24", "DD-r²SCAN": "under 1e-24", "HISS": "under 1e-24", "r²SCAN": "under 1e-24"}, "in_HSE06": {"coupling_eV_per_u½Å": 0.0003, "coupling_taken_at": "Ge_B(+1)", "Sommerfeld_factor_at_300_K": 1.0}}, "agreement_between_methods": {"the_level_lies": {"in the gap's upper half": "HSE06, DD-r²SCAN and HISS", "outside the gap": "r²SCAN"}, "the_lower_barrier_on_the_curves_is": {"the electron's": "HSE06, DD-r²SCAN, HISS and r²SCAN"}, "the_electron's_capture_is": {"inverted": "HSE06 and DD-r²SCAN", "not inverted": "HISS and r²SCAN"}, "the_hole's_capture_is": {"inverted": "HSE06, DD-r²SCAN, HISS and r²SCAN"}, "range_of_λ_among_the_hybrids_as_percent_of_its_mean": 12}, "atoms_in_HSE06": {"orbital_that_takes_the_carrier": "By Löwdin's projections at x = 0.5 and one k-point, which can make like atoms differ, it has 8% on Ge1 (mostly s), and 22% on the half of the atoms that is furthest from the defect.", "bonds_and_near_distances_that_change_most_Å_from_+1_to_0": ["As1–Ge1 2.320 → 2.338", "As4–Ge1 2.320 → 2.338", "As2–Ge1 2.320 → 2.338", "As3–Ge1 2.320 → 2.338", "B2–As3 2.054 → 2.049", "As1–B1 2.054 → 2.049"], "columns": "atom | place at x = 0, in Å from the defect's middle | move to x = 1, in Å | moments at x = 0 and 1, in μB | Bader charges likewise", "nearest_atoms": ["Ge1 | 0.00 0.00 0.00 | 0.00 0.00 0.00 | 0.00 0.04 | 0.52 0.47", "As1 | 1.34 -1.34 -1.34 | 0.01 -0.01 -0.01 | 0.00 0.04 | -0.34 -0.34", "As2 | -1.34 -1.34 1.34 | -0.01 -0.01 0.01 | 0.00 0.04 | -0.34 -0.34", "As3 | 1.34 1.34 1.34 | 0.01 0.01 0.01 | 0.00 0.04 | -0.34 -0.34", "As4 | -1.34 1.34 -1.34 | -0.01 0.01 -0.01 | 0.00 0.04 | -0.34 -0.34", "B1 | -0.01 -2.44 -2.44 | 0.00 0.00 0.00 | 0.00 0.01 | 0.21 0.22", "B2 | -0.01 2.44 2.44 | 0.00 0.00 0.00 | 0.00 0.01 | 0.21 0.22"]}, "curves_in_HSE06": {"columns": "x | Q in u½Å | the cell's energy in eV above its own minimum, of Ge_B(+1) | of Ge_B(0). Brackets mark a point that the curve leaves out, as one charge's electrons are changing their state there or before it, and a dash one that wasn't obtained.", "points": ["-10.53 | -3.91 | 2.613 | –", "-7.85 | -2.92 | 1.411 | –", "-5.23 | -1.94 | 0.610 | (0.756)", "-2.58 | -0.96 | 0.145 | 0.245", "0.00 | 0.00 | 0.000 | 0.018", "0.50 | 0.19 | 0.005 | 0.005", "1.00 | 0.37 | 0.021 | 0.000", "3.75 | 1.39 | 0.286 | 0.134", "6.84 | 2.54 | 0.923 | 0.589", "10.09 | 3.75 | 1.945 | 1.389", "13.59 | 5.05 | 3.401 | 2.587"]}, "host_crystal": {"primitive_cell_Å": ["2.3922 -2.3922 0.0000", "-2.3922 0.0000 -2.3922", "2.3922 2.3922 0.0000"], "supercell_matrix": [[-3, 0, 3], [-3, 0, -3], [-3, -6, -3]], "nearest_image_Å": 14.4, "means_over_directions_in_r²SCAN": {"optical_permittivity": 9.33, "static_permittivity": 9.39, "mean_longitudinal_optical_phonon_meV": 87}, "masses_of_one_band_and_valley_in_HSE06": {"electron": {"density_of_states": 0.35, "harmonic_mean": 0.28}, "hole": {"density_of_states": 0.47, "harmonic_mean": 0.22}}}, "notes_on_the_results": {"notes_with_values_in_HSE06_unless_they_name_another_method": ["In r²SCAN the level lies outside the gap, so one of the two charges would give up its carrier to a band."]}, "run_times": ["HSE06 relaxation and search for lower electronic states in our DFT code, 3 runs (216 atoms): 26 to 31 s each on one H100.", "HSE06 in our DFT code: both charges' relaxations, the points of both curves, and the searches for lower electronic states (216 atoms): 208 s on one H100.", "HSE06 relaxation of the perfect supercell, and band edges in the primitive cell, in our DFT code (216 atoms): 12 s on one H200.", "HSE06 electron–phonon couplings with the band edges in our DFT code (216 atoms): 169 s on one H100.", "DD-r²SCAN in our DFT code: both charges' relaxations, the points of both curves, and the searches for lower electronic states (216 atoms): 290 s on one H100.", "DD-r²SCAN relaxation of the perfect supercell, and band edges in the primitive cell, in our DFT code (216 atoms): 22 s on one H200.", "HISS in our DFT code: both charges' relaxations, the points of both curves, and the searches for lower electronic states (216 atoms): 230 s on one H100.", "HISS relaxation of the perfect supercell, and band edges in the primitive cell, in our DFT code (216 atoms): 29 s on one H200.", "r²SCAN in our DFT code: both charges' relaxations, the points of both curves, and the searches for lower electronic states (216 atoms): 1,272 s on 32 vCPUs (Intel Xeon 6975P-C).", "r²SCAN relaxation of the perfect supercell, and band edges in the primitive cell, in our DFT code (216 atoms): 34 s on 32 vCPUs (AMD EPYC)."]}